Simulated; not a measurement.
{"formula": "Mg2CuIn3", "space_group": "Cmcm", "property": "plasma frequency and Fermi velocity", "method": {"name": "r²SCAN", "program": "The DFT code and BoltzTraP2 26.3.1", "known_error": "In our tests on 28 metals, its plasma frequencies missed the measured ones by 13% in the median and were mostly too high, most of all in the magnets Fe and FeSn, at 1.7 and 2.6 times the measured."}, "notes": ["BoltzTraP2 interpolated the bands from 2520 irreducible k-points. The sums over the Fermi surface are at 300 K, without spin–orbit coupling. The plasma frequency is Drude's, unscreened. All electrons are taken to have one mean free path λ, which isn't calculated. Correlations that make electrons heavier are left out."], "values": {"plasma_frequency_eV": 6.57, "rms_fermi_velocity_1e5_m_per_s": 10.0, "resistivity_times_mean_free_path_1e-16_ohm_m2": 12.6, "lowest_plasma_frequency_eV": 5.54, "highest_plasma_frequency_eV": 7.5, "resistivity_times_mean_free_path_along_best_axis_1e-16_ohm_m2": 10.4, "resistivity_times_mean_free_path_along_worst_axis_1e-16_ohm_m2": 16.0}, "structure": {"cell": {"a": 14.113, "b": 5.709, "c": 6.334}, "sites": [["Mg", "8e", 0.1441, 0, 0], ["Cu", "4c", 0, 0.22, 0.25], ["In", "4c", 0, 0.733, 0.25], ["In", "8g", 0.1722, 0.4591, 0.25]], "relaxed_in": "r²SCAN", "starting_structure": "a calculated one from the Alexandria database"}, "ground_state": {"method": "r²SCAN", "program": "dft", "energy_above_hull_meV_per_atom": 71, "magnetic_order": "none"}, "notes_on_the_results": {"notes": ["The plasma frequency is 7.50 eV along c, 6.53 along b and 5.54 along a, with a root mean square of 6.57. On their own k-mesh, these sums have 0.35 states per eV and atom at the Fermi level.", "The resistivity times λ is 10.4 × 10⁻¹⁶ Ω m² along c, 12.6 along b and 16.0 along a, with a harmonic mean of 12.6."]}, "run_times": {"this_property": ["r²SCAN single point with band energies, 10 runs (12 atoms, 162 k-points): from 10 s (bands at 70 k-points) to 51 s (bands at 1,260 k-points) on 16 vCPUs (AMD EPYC), summing to 3.8 min.", "BoltzTraP2, band interpolation and Boltzmann transport, 5 runs (12 atoms): from 13 s (8 bands, 396 irreducible k-points) to 44 s (9 bands, 2,520 irreducible k-points) on 4 vCPUs (AMD EPYC), summing to 1.9 min.", "Together these used 67 vCPU-minutes."]}}